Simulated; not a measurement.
{"material": "amorphous SiO₂/largely crystalline HfO₂ with an oxide layer of 75% P and 25% In", "family": "dipole layers between amorphous silica and largely crystalline hafnia", "design": {"dopant": "P", "codopant": "In", "share": 25}, "added_cations_1e14_per_cm2": {"In": 1.81, "P": 5.44}, "method": "Learned potentials made this structure. NEP89 quenched the two films, and PET-MAD relaxed them, and then, with every mass set to 25 u, melted the middle of the stack at 5000 K, held it at 3200 K for 4.5 ps, cooled it to 1400 K in 9 ps and then to 100 K, and relaxed it. r²SCAN at 500 eV (PAW, Γ point, dipole correction) then relaxed it for up to 12 steps, towards 0.12 eV/Å. Atoms tagged 0 stayed where the potentials put them, and those tagged 2 moved as one body. The undoped stacks' and crystalline oxides' values were calculated beforehand in the DFT code, with the same PAW files. A threshold shift is the vacuum step of a blank, which is the same stack with a layer of HfO₂, less this stack's. In trials with P alone, no chain of bonds joined the silica to the hafnia in 3 of 16 cells. The shift of such a cell is that of two separate faces with the oxide between them, and not of a bonded gate stack.", "check_against_measurements": "This method missed its check: for six elements, differences between mean shifts were 0.32 V off, where 0.25 was allowed and predicting no change gives 0.44. That supports a large change's direction, and not its size. The other quantities are unchecked. No measured shift was compared for In. No measured shift was compared for P.", "limits": "There is no silicon channel, gate metal or fixed charge, and the layer was put at the interface by hand. The potentials have no explicit long-range electrostatics. PET-MAD's energies favour large dipoles more than r²SCAN's do, so it probably exaggerates differences between layers. The slab's free faces can set its gap. The melt's height is fixed by an assumed volume for each oxide, which the added thickness mostly repeats.", "note": "This is one small glass. Its step scatters from glass to glass by 0.6 to 1.2 V, depending on the layer, so only the mean of many is a prediction. A state's shares are as the DFT code divides it among the atoms, and another division would give other shares.", "zero_of_the_shifts": "The blank only adds HfO₂ to HfO₂, which should shift nothing, yet its vacuum step lies 0.26 ± 0.05 V from that of the stack with no layer, for an unknown cause. So the zero of these shifts is unsure by about that much, and those from the blank were mostly more negative than the measured ones.", "threshold_shift_of_all_cells_V": {"mean": -0.354, "standard_error": 0.098, "cells": 124, "mean_from_the_stack_with_no_layer": -0.081}, "r2SCAN": {"vacuum_step_hafnia_less_silica_eV": -1.12, "slab_gap_eV": 3.583, "highest_filled_state_shares": {"O": 0.95, "Si": 0.0, "Hf": 0.04, "P": 0.0, "In": 0.0}, "lowest_empty_state_shares": {"O": 0.51, "Si": 0.02, "Hf": 0.1, "P": 0.04, "In": 0.33}, "threshold_shift_V": -0.786, "largest_force_left_eV_per_angstrom": 0.042, "dopants": {"In": {"effective_coordination_number": 4.55, "oxygen_bond_angstrom": 2.114, "share_of_its_oxygens_on_Si": 0.5, "share_of_its_oxygens_on_Hf": 0.2}, "P": {"effective_coordination_number": 3.91, "oxygen_bond_angstrom": 1.539, "share_of_its_oxygens_on_Si": 0.26, "share_of_its_oxygens_on_Hf": 0.52}}, "Si_O_Si_bridges": 41, "oxygens_on_one_Si": 13, "O_O_bonds": 0}, "structure_from_the_learned_potentials": {"cell_angstrom": [10.5, 10.5, 30.0], "elements": "O O O O O Si O Si O O O O Si O Si O Si O Si O O O O Si O Si Si Si O Si O O O Si O Si Si O Si Si O O Si O O Si O Si O O O O O O O Si Si O O O O Si O O O O O O Si O O Si O Hf O O O O Hf Hf O O Hf O O Hf O O Hf O Hf O O O O O Hf O Hf O O O O O O O Hf O O O Hf Hf Hf O O Hf O Hf Hf O O O Hf Hf Hf O O O O O O Hf Hf Hf O O Hf O O O O O O Hf O O O O O O O O P O P O O In O P O P O O In P O O P O", "tags": "00010111010101100110000000010110111000000010110111001100010111111011110112222121121122112121222212112222122121122112121222111122211211121111121211111111111111111111111111", "positions_angstrom": [[1.98, 3.914, 7.876], [7.871, 2.614, 7.994], [5.545, 5.747, 6.498], [5.436, 8.742, 10.552], [4.013, 0.08, 5.918], [2.846, 3.797, 13.489], [4.767, 3.356, 10.879], [2.087, 5.677, 10.983], [9.98, 6.447, 5.116], [10.279, 2.982, 11.827], [4.756, 4.007, 8.265], [4.486, 0.41, 12.182], [0.583, 4.335, 8.605], [7.563, 9.506, 9.205], [4.258, 9.523, 11.438], [0.914, 9.46, 8.855], [7.845, 2.907, 6.379], [2.511, 4.752, 12.214], [2.029, 0.033, 9.496], [8.814, 4.104, 5.858], [8.344, 1.584, 5.543], [6.611, 7.559, 8.175], [1.002, 4.284, 5.462], [5.262, 9.753, 6.534], [1.362, 9.98, 6.342], [8.335, 0.04, 6.066], [10.143, 5.045, 5.956], [0.945, 1.868, 11.946], [5.351, 8.254, 5.91], [8.13, 5.966, 13.301], [2.129, 2.392, 12.953], [2.798, 0.661, 8.169], [7.987, 7.521, 12.813], [7.902, 0.061, 10.365], [2.398, 4.406, 14.876], [9.176, 7.733, 5.754], [5.084, 4.227, 6.696], [10.095, 8.07, 7.051], [2.203, 3.553, 6.288], [0.196, 9.522, 7.407], [6.27, 3.27, 6.128], [4.989, 9.603, 8.121], [5.673, 4.423, 14.559], [9.394, 0.018, 7.321], [9.128, 1.01, 9.899], [4.323, 4.282, 9.747], [2.123, 1.965, 5.983], [2.291, 7.889, 12.95], [6.896, 9.695, 13.612], [3.444, 5.59, 9.987], [6.756, 10.362, 6.405], [8.835, 9.25, 5.137], [0.07, 0.686, 12.721], [1.365, 9.239, 13.35], [10.26, 2.956, 8.778], [2.582, 0.539, 6.57], [6.294, 7.138, 6.628], [3.021, 9.646, 10.372], [7.734, 7.048, 5.947], [6.704, 5.3, 13.639], [8.201, 3.499, 10.318], [8.712, 3.511, 11.859], [8.836, 5.106, 12.163], [1.719, 7.129, 11.589], [1.473, 1.224, 10.533], [10.331, 5.324, 7.559], [6.64, 0.959, 10.571], [0.927, 5.095, 10.002], [8.821, 2.466, 9.262], [5.127, 5.49, 15.608], [3.7, 4.014, 5.88], [6.096, 8.844, 9.068], [4.554, 3.602, 13.633], [1.777, 7.296, 23.356], [5.274, 0.613, 24.884], [0.026, 0.926, 23.058], [5.273, 3.42, 24.822], [9.969, 4.0, 19.982], [8.777, 2.046, 23.351], [2.282, 6.168, 16.044], [1.137, 8.044, 17.276], [1.774, 0.613, 24.879], [4.208, 8.628, 18.096], [2.111, 4.648, 19.921], [5.278, 8.673, 24.83], [5.278, 7.297, 23.36], [7.339, 3.687, 20.096], [8.512, 9.355, 20.535], [3.527, 9.961, 24.455], [9.632, 3.674, 15.403], [0.028, 9.963, 24.454], [3.096, 10.305, 18.235], [3.526, 0.927, 23.064], [8.777, 5.86, 24.881], [5.272, 5.859, 24.884], [7.03, 8.705, 22.879], [1.678, 1.003, 18.824], [0.026, 6.179, 23.062], [6.812, 0.242, 20.888], [5.392, 6.885, 21.346], [1.775, 5.859, 24.877], [3.526, 6.18, 23.061], [1.773, 3.42, 24.817], [7.026, 6.181, 23.069], [0.258, 5.68, 16.419], [3.52, 3.449, 22.866], [0.024, 4.709, 24.446], [5.933, 9.372, 19.701], [0.026, 8.7, 22.876], [7.121, 1.302, 19.307], [10.248, 10.198, 21.138], [3.522, 4.71, 24.448], [5.275, 2.045, 23.355], [8.904, 1.316, 21.182], [7.182, 6.385, 19.219], [7.028, 9.963, 24.46], [3.652, 7.316, 19.366], [1.775, 2.045, 23.348], [6.847, 5.434, 20.974], [1.78, 8.671, 24.825], [8.775, 3.421, 24.82], [0.021, 3.451, 22.863], [0.059, 5.694, 20.747], [5.553, 2.84, 19.374], [7.505, 8.303, 18.999], [6.161, 7.968, 17.484], [7.024, 3.454, 22.869], [7.026, 0.93, 23.07], [8.778, 8.672, 24.833], [8.491, 9.635, 11.615], [10.141, 1.195, 18.204], [7.024, 4.71, 24.453], [8.844, 2.52, 19.377], [3.607, 6.02, 20.787], [8.756, 6.373, 21.353], [8.781, 0.614, 24.881], [6.318, 5.896, 17.21], [4.976, 4.489, 20.643], [8.018, 2.903, 17.451], [2.89, 4.862, 17.593], [1.301, 2.969, 18.087], [3.535, 8.703, 22.874], [2.176, 6.996, 14.24], [8.778, 7.299, 23.361], [3.424, 2.688, 19.032], [5.672, 1.91, 17.3], [6.552, 3.307, 15.394], [9.197, 6.008, 14.53], [5.403, 1.659, 21.194], [1.268, 0.993, 20.745], [9.417, 9.257, 13.862], [7.697, 1.135, 15.828], [9.484, 5.143, 15.82], [0.376, 0.304, 15.167], [6.911, 2.259, 16.521], [5.614, 4.432, 18.14], [7.64, 2.726, 12.756], [9.677, 1.73, 16.231], [9.202, 8.603, 17.89], [2.439, 3.852, 18.619], [0.583, 9.391, 19.377], [0.134, 8.227, 18.361], [3.748, 8.43, 12.553], [10.454, 6.954, 19.223], [5.803, 1.953, 12.114], [8.052, 9.074, 12.99], [8.233, 5.462, 16.674], [1.743, 6.747, 21.354], [0.219, 10.132, 13.822], [3.618, 7.52, 16.634]]}, "structure_after_r2SCAN": {"cell_angstrom": [10.5, 10.5, 30.0], "elements": "O O O O O Si O Si O O O O Si O Si O Si O Si O O O O Si O Si Si Si O Si O O O Si O Si Si O Si Si O O Si O O Si O Si O O O O O O O Si Si O O O O Si O O O O O O Si O O Si O Hf O O O O Hf Hf O O Hf O O Hf O O Hf O Hf O O O O O Hf O Hf O O O O O O O Hf O O O Hf Hf Hf O O Hf O Hf Hf O O O Hf Hf Hf O O O O O O Hf Hf Hf O O Hf O O O O O O Hf O O O O O O O O P O P O O In O P O P O O In P O O P O", "tags": "00010111010101100110000000010110111000000010110111001100010111111011110112222121121122112121222212112222122121122112121222111122211211121111121211111111111111111111111111", "positions_angstrom": [[1.98, 3.914, 7.876], [7.871, 2.614, 7.994], [5.545, 5.747, 6.498], [5.433, 8.66, 10.54], [4.013, 0.08, 5.918], [2.804, 3.566, 13.447], [4.841, 3.247, 10.84], [2.087, 5.549, 11.014], [9.98, 6.447, 5.116], [10.26, 2.808, 11.86], [4.756, 4.007, 8.265], [4.461, 0.284, 12.189], [0.583, 4.335, 8.605], [7.558, 9.493, 9.146], [4.237, 9.4, 11.441], [0.914, 9.46, 8.855], [7.845, 2.907, 6.379], [2.483, 4.534, 12.18], [2.054, -0.015, 9.485], [8.814, 4.104, 5.858], [8.344, 1.584, 5.543], [6.611, 7.559, 8.175], [1.002, 4.284, 5.462], [5.262, 9.753, 6.534], [1.362, 9.98, 6.342], [8.335, 0.04, 6.066], [10.143, 5.045, 5.956], [0.918, 1.693, 11.931], [5.351, 8.254, 5.91], [8.057, 5.778, 13.317], [2.103, 2.163, 12.942], [2.798, 0.661, 8.169], [7.94, 7.325, 12.787], [7.942, -0.032, 10.353], [2.316, 4.162, 14.817], [9.176, 7.733, 5.754], [5.084, 4.227, 6.696], [10.095, 8.07, 7.051], [2.203, 3.553, 6.288], [0.196, 9.522, 7.407], [6.27, 3.27, 6.128], [4.989, 9.603, 8.121], [5.62, 4.151, 14.513], [9.394, 0.018, 7.321], [9.142, 0.95, 9.881], [4.359, 4.214, 9.766], [2.123, 1.965, 5.983], [2.3, 7.722, 13.001], [6.888, 9.542, 13.48], [3.457, 5.497, 10.045], [6.756, 10.362, 6.405], [8.835, 9.25, 5.137], [0.079, 0.44, 12.629], [1.375, 9.055, 13.43], [10.26, 2.956, 8.778], [2.582, 0.539, 6.57], [6.294, 7.138, 6.628], [3.02, 9.557, 10.352], [7.734, 7.048, 5.947], [6.634, 5.073, 13.61], [8.195, 3.389, 10.354], [8.701, 3.342, 11.895], [8.84, 4.929, 12.225], [1.713, 6.98, 11.645], [1.486, 1.16, 10.502], [10.331, 5.324, 7.559], [6.67, 0.833, 10.619], [0.914, 5.044, 10.019], [8.833, 2.419, 9.254], [5.014, 5.176, 15.561], [3.7, 4.014, 5.88], [6.088, 8.831, 9.062], [4.508, 3.349, 13.57], [1.496, 6.642, 23.322], [4.994, -0.041, 24.85], [-0.254, 0.272, 23.024], [4.993, 2.766, 24.788], [9.76, 3.463, 19.936], [8.497, 1.392, 23.317], [2.133, 5.859, 16.031], [0.97, 7.596, 17.267], [1.494, -0.041, 24.845], [4.056, 8.203, 18.158], [1.853, 4.164, 19.751], [4.997, 8.019, 24.796], [4.997, 6.643, 23.327], [7.089, 3.165, 20.076], [8.286, 8.838, 20.5], [3.247, 9.308, 24.422], [9.44, 3.396, 15.334], [-0.252, 9.31, 24.42], [2.886, 9.844, 18.287], [3.245, 0.274, 23.03], [8.496, 5.207, 24.847], [4.991, 5.206, 24.85], [6.75, 8.051, 22.845], [1.478, 0.563, 18.829], [-0.254, 5.526, 23.028], [6.569, -0.259, 20.826], [5.117, 6.319, 21.31], [1.494, 5.206, 24.843], [3.245, 5.526, 23.027], [1.492, 2.766, 24.783], [6.745, 5.527, 23.035], [0.12, 5.301, 16.436], [3.239, 2.796, 22.833], [-0.257, 4.055, 24.412], [5.712, 8.848, 19.65], [-0.255, 8.046, 22.842], [6.874, 0.787, 19.234], [10.014, 9.654, 21.11], [3.242, 4.056, 24.414], [4.994, 1.392, 23.321], [8.641, 0.775, 21.153], [6.956, 5.925, 19.202], [6.747, 9.309, 24.426], [3.443, 6.818, 19.337], [1.494, 1.391, 23.314], [6.581, 4.918, 20.916], [1.499, 8.017, 24.791], [8.494, 2.768, 24.786], [-0.259, 2.797, 22.829], [-0.208, 5.181, 20.668], [5.312, 2.348, 19.301], [7.33, 7.827, 18.928], [6.001, 7.525, 17.438], [6.744, 2.8, 22.835], [6.746, 0.277, 23.036], [8.497, 8.018, 24.799], [8.512, 9.418, 11.521], [9.934, 0.743, 18.214], [6.744, 4.057, 24.419], [8.602, 1.999, 19.376], [3.34, 5.482, 20.715], [8.493, 5.824, 21.306], [8.5, -0.04, 24.847], [6.14, 5.452, 17.211], [4.708, 3.947, 20.578], [7.854, 2.522, 17.454], [2.733, 4.401, 17.475], [1.101, 2.494, 17.878], [3.254, 8.05, 22.84], [2.17, 6.785, 14.257], [8.497, 6.645, 23.327], [3.173, 2.206, 18.921], [5.538, 1.492, 17.174], [6.445, 3.009, 15.368], [9.047, 5.812, 14.608], [5.139, 1.098, 21.132], [1.023, 0.5, 20.746], [9.408, 9.042, 13.776], [7.636, 0.844, 15.736], [9.325, 4.842, 15.824], [0.294, 0.142, 15.118], [6.792, 1.899, 16.452], [5.416, 3.963, 18.107], [7.634, 2.544, 12.778], [9.597, 1.501, 16.262], [9.022, 8.161, 17.814], [2.217, 3.385, 18.454], [0.366, 8.898, 19.364], [-0.07, 7.76, 18.322], [3.734, 8.292, 12.548], [10.19, 6.482, 19.168], [5.787, 1.81, 12.131], [8.044, 8.884, 12.903], [8.085, 5.106, 16.706], [1.474, 6.168, 21.306], [0.192, 9.943, 13.788], [3.494, 7.121, 16.666]]}, "run_times": ["melt and quench of 2 cells with the learned potential PET-MAD, 64 runs (170 atoms): 2,141 to 4,055 s each on 4 vCPUs (AMD EPYC, Intel Xeon).", "r²SCAN relaxation, 128 runs (170 atoms): 120 to 1,456 s each on 16 vCPUs (AMD EPYC, Intel Xeon).", "HSE06 single point, 4 runs (170 atoms): 403 to 1,291 s each on 16 vCPUs (AMD EPYC, Intel Xeon)."]}